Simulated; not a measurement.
{"material": "amorphous Ta₀.₉La₀.₁O₁.₇₅N₀.₄₄ on 4H-SiC", "family": "amorphous insulators on GaN and silicon carbide", "design": {"channel": "4H-SiC", "host": "Ta", "guest": "La", "share": 0.1, "nitrogen": 0.2}, "what": "one cell of amorphous Ta₀.₉La₀.₁O₁.₇₅N₀.₄₄", "formula": "La3Ta28N13O55", "method": "Quenched from the melt with the learned potential PET-MAD, which also gave the vibrations, and relaxed with its cell in r²SCAN (our DFT code). The gap with vibrations is from one snapshot, so its difference from the gap at rest is noisy. A gap is at Γ. It passes over one filled level for every 20 anions, and up to as many empty ones that are spread over fewer than ten atoms. The optical permittivity is from r²SCAN in VASP.", "check_against_measurements": {"summary": "Barriers for holes were compared with 18 photoemission values from three groups, mostly of simple oxides on GaN. A change of insulator within one group's values was 0.63 eV off, against 1.03 eV for predicting no change, but among the metal oxides alone it was hardly better than predicting no change. Barriers for electrons failed the same check (1.6 eV off, no better than no change), and oxynitrides, the interface's own dipole and the other properties are unchecked.", "properties": {"barrier for holes": {"bar": "missed, with an error in a change of 0.63 eV, where 0.5 was allowed and predicting no change gives 1.03", "least_change_taken_as_resolved": "0.65 eV"}}, "failed": {"barrier for electrons": "an error in a change of 1.63 eV, against a bar of 0.50 and 1.60 for predicting no change"}}, "known_limit": "Against 12 measured cases on GaN and SiC, ten of this method's conduction edges were within about 0.8 eV, as often high as low. MgO's was about 3 eV too low, and that of an oxide of Al and Ti 1.5 eV too high. So a change in the barrier for electrons between insulators was no better than predicting none.", "caveats": ["By our own rule, a cell is partly crystallised if its cations' strongest Bragg peak is over half a perfect crystal's. Glassy ones have 0.15 to 0.4 of it, and some lie between.", "The hybrid's gaps of these glasses can miss those of real films by about 2 eV either way. Silica's is 9.9 eV against a measured 8.9 (Afanas'ev and Stesmans, 2000), and MgO's barriers on GaN are 2.3 eV for holes and 0.1 for electrons, against a measured 1.2 and 2.8 (Supardan and colleagues, 2019)."], "quench_ps": 13.8, "partly_crystallised": false, "density_g_cm3": 7.479, "optical_permittivity_zz": 4.454, "gap_ev": {"r2scan": 3.232, "hse06": 4.093, "dielectric_dependent_pbe0": 4.643, "dielectric_dependent_pbe0_with_vibrations": 4.444}, "cations": {"La": {"anions_around": 7.0, "median_bond_angstrom": 2.505}, "Ta": {"anions_around": 5.714, "median_bond_angstrom": 1.983}}, "largest_force_left_ev_angstrom": 0.046, "structure_from_learned_potential": {"lattice_angstrom": [[11.288, 0.0, 0.0], [0.0, 11.288, 0.0], [0.0, 0.0, 11.288]], "sites_fractional": [["O", 0.6521, 0.1333, 0.7582], ["Ta", 0.0533, 0.482, 0.1795], ["Ta", 0.1754, 0.7212, 0.3926], ["Ta", 0.4353, 0.9028, 0.2657], ["O", 0.5405, 0.5473, 0.7256], ["O", 0.2073, 0.3851, 0.2535], ["O", 0.7649, 0.0025, 0.3287], ["Ta", 0.7741, 0.2407, 0.6389], ["Ta", 0.8802, 0.898, 0.4009], ["O", 0.2383, 0.6437, 0.5159], ["O", 0.7841, 0.8148, 0.5002], ["N", 0.385, 0.4722, 0.9679], ["Ta", 0.6018, 0.0849, 0.3872], ["Ta", 0.7021, 0.8343, 0.9145], ["O", 0.8541, 0.1958, 0.2095], ["O", 0.9177, 0.4124, 0.3219], ["O", 0.5205, 0.7716, 0.3221], ["O", 0.1172, 0.0412, 0.7909], ["Ta", 0.2835, 0.2208, 0.243], ["N", 0.1151, 0.1462, 0.2621], ["Ta", 0.4425, 0.8131, 0.8202], ["La", 0.2109, 0.4056, 0.6212], ["O", 0.7948, 0.526, 0.5056], ["O", 0.2074, 0.0571, 0.5679], ["N", 0.3726, 0.1182, 0.9305], ["O", 0.8297, 0.1184, 0.9813], ["O", 0.8781, 0.3627, 0.6695], ["O", 0.9217, 0.0064, 0.1488], ["O", 0.5002, 0.2972, 0.873], ["Ta", 0.546, 0.1354, 0.9027], ["N", 0.419, 0.5654, 0.23], ["O", 0.1254, 0.7182, 0.9284], ["Ta", 0.0494, 0.6669, 0.6301], ["O", 0.0642, 0.2752, 0.5063], ["O", 0.7993, 0.7081, 0.9622], ["N", 0.2844, 0.2356, 0.7389], ["N", 0.5673, 0.7242, 0.9127], ["Ta", 0.7464, 0.0628, 0.1478], ["O", 0.3566, 0.6632, 0.8469], ["O", 0.4416, 0.0409, 0.6737], ["N", 0.5509, 0.9525, 0.8688], ["O", 0.4547, 0.0023, 0.404], ["Ta", 0.3106, 0.9814, 0.0239], ["O", 0.9211, 0.8016, 0.2804], ["O", 0.2004, 0.4083, 0.8479], ["O", 0.7297, 0.9132, 0.0606], ["Ta", 0.907, 0.412, 0.497], ["O", 0.5792, 0.9911, 0.2258], ["O", 0.7284, 0.8712, 0.7479], ["La", 0.7023, 0.668, 0.6226], ["O", 0.3361, 0.0609, 0.1815], ["N", 0.1815, 0.5311, 0.0709], ["Ta", 0.556, 0.6037, 0.3096], ["N", 0.3002, 0.9101, 0.8478], ["O", 0.8817, 0.1281, 0.7203], ["O", 0.1175, 0.8116, 0.6954], ["O", 0.6553, 0.1896, 0.2595], ["N", 0.7531, 0.3985, 0.1293], ["O", 0.6243, 0.4248, 0.3394], ["Ta", 0.7606, 0.3323, 0.276], ["N", 0.9335, 0.5779, 0.111], ["O", 0.1551, 0.9316, 0.0348], ["O", 0.3945, 0.4021, 0.5375], ["O", 0.9027, 0.6684, 0.6897], ["O", 0.1137, 0.6102, 0.2916], ["Ta", 0.5242, 0.5533, 0.883], ["Ta", 0.3322, 0.4518, 0.1412], ["Ta", 0.5991, 0.9811, 0.687], ["Ta", 0.9456, 0.0778, 0.8689], ["N", 0.9505, 0.9097, 0.8894], ["Ta", 0.2209, 0.5675, 0.9065], ["O", 0.5394, 0.2275, 0.4477], ["O", 0.0406, 0.773, 0.4786], ["Ta", 0.769, 0.5549, 0.0744], ["O", 0.1451, 0.582, 0.7411], ["Ta", 0.5492, 0.3901, 0.5038], ["O", 0.0412, 0.5139, 0.5398], ["Ta", 0.2761, 0.0735, 0.7205], ["O", 0.0615, 0.1475, 0.9758], ["O", 0.2791, 0.835, 0.3192], ["Ta", 0.3277, 0.2962, 0.9036], ["N", 0.8, 0.2639, 0.4751], ["O", 0.6326, 0.3443, 0.6399], ["O", 0.2831, 0.1986, 0.4059], ["O", 0.9957, 0.0182, 0.4472], ["O", 0.6738, 0.509, 0.9346], ["O", 0.4196, 0.3156, 0.2095], ["Ta", 0.117, 0.8702, 0.8483], ["O", 0.2608, 0.2792, 0.0575], ["O", 0.5552, 0.5732, 0.4787], ["O", 0.6665, 0.0402, 0.5421], ["Ta", 0.0059, 0.1622, 0.134], ["Ta", 0.119, 0.1352, 0.4428], ["La", 0.9652, 0.8004, 0.084], ["O", 0.5128, 0.8199, 0.669], ["O", 0.4071, 0.8644, 0.0932], ["O", 0.0137, 0.3321, 0.1167], ["O", 0.6188, 0.1336, 0.0457], ["O", 0.6807, 0.6299, 0.1961]]}, "structure_after_r2scan": {"lattice_angstrom": [[11.185, -0.199, -0.054], [-0.199, 11.449, 0.44], [-0.054, 0.44, 11.369]], "sites_fractional": [["O", 0.6568, 0.1404, 0.7519], ["Ta", 0.0574, 0.4739, 0.173], ["Ta", 0.1885, 0.6864, 0.3867], ["Ta", 0.4377, 0.8838, 0.2543], ["O", 0.5413, 0.5773, 0.7239], ["O", 0.2109, 0.3752, 0.2452], ["O", 0.7417, 0.0001, 0.3298], ["Ta", 0.781, 0.26, 0.6495], ["Ta", 0.8891, 0.9184, 0.38], ["O", 0.2813, 0.5961, 0.4805], ["O", 0.8067, 0.8253, 0.4914], ["N", 0.3918, 0.469, 0.9607], ["Ta", 0.5858, 0.0742, 0.3813], ["Ta", 0.708, 0.8455, 0.9215], ["O", 0.8461, 0.1921, 0.2181], ["O", 0.9199, 0.4062, 0.3148], ["O", 0.5357, 0.7611, 0.3046], ["O", 0.1106, 0.0438, 0.8059], ["Ta", 0.2793, 0.2123, 0.2395], ["N", 0.1053, 0.1516, 0.2729], ["Ta", 0.4368, 0.8336, 0.8448], ["La", 0.217, 0.4216, 0.614], ["O", 0.8026, 0.5376, 0.4763], ["O", 0.2036, 0.0649, 0.5868], ["N", 0.3627, 0.1187, 0.9268], ["O", 0.856, 0.1254, 0.01], ["O", 0.8886, 0.3843, 0.6618], ["O", 0.9111, 0.9975, 0.1943], ["O", 0.496, 0.2983, 0.8581], ["Ta", 0.5401, 0.139, 0.8912], ["N", 0.4319, 0.5576, 0.2131], ["O", 0.1166, 0.7081, 0.9188], ["Ta", 0.0376, 0.6731, 0.6356], ["O", 0.0742, 0.285, 0.5024], ["O", 0.7983, 0.7179, 0.9775], ["N", 0.2676, 0.2466, 0.7444], ["N", 0.5686, 0.7338, 0.9241], ["Ta", 0.736, 0.0645, 0.1511], ["O", 0.3581, 0.6728, 0.8572], ["O", 0.4431, 0.0716, 0.6988], ["N", 0.5544, 0.9596, 0.881], ["O", 0.4425, 0.979, 0.3888], ["Ta", 0.284, 0.9864, 0.0292], ["O", 0.9571, 0.7995, 0.3052], ["O", 0.2014, 0.4179, 0.8448], ["O", 0.7312, 0.9202, 0.0661], ["Ta", 0.9127, 0.4263, 0.4861], ["O", 0.5674, 0.9948, 0.2105], ["O", 0.7219, 0.8837, 0.7509], ["La", 0.7003, 0.6667, 0.5955], ["O", 0.3124, 0.0568, 0.1772], ["N", 0.1904, 0.5279, 0.0669], ["Ta", 0.5674, 0.5923, 0.2984], ["N", 0.2831, 0.9131, 0.8553], ["O", 0.8888, 0.1531, 0.745], ["O", 0.0676, 0.8219, 0.7038], ["O", 0.6427, 0.1876, 0.2553], ["N", 0.7471, 0.3932, 0.1248], ["O", 0.6248, 0.4162, 0.3329], ["Ta", 0.7584, 0.3248, 0.2731], ["N", 0.9418, 0.5706, 0.0954], ["O", 0.1385, 0.8999, 0.0414], ["O", 0.3975, 0.3772, 0.5331], ["O", 0.8846, 0.6481, 0.6851], ["O", 0.1049, 0.5909, 0.2858], ["Ta", 0.5261, 0.5725, 0.8811], ["Ta", 0.3415, 0.4448, 0.1321], ["Ta", 0.5976, 0.9889, 0.6915], ["Ta", 0.9581, 0.0814, 0.8841], ["N", 0.9334, 0.9163, 0.9016], ["Ta", 0.2223, 0.5701, 0.9019], ["O", 0.5426, 0.2113, 0.4523], ["O", 0.0936, 0.76, 0.4922], ["Ta", 0.7738, 0.551, 0.0676], ["O", 0.1521, 0.5974, 0.7313], ["Ta", 0.5519, 0.3729, 0.497], ["O", 0.0447, 0.5304, 0.5337], ["Ta", 0.2752, 0.0858, 0.7361], ["O", 0.0832, 0.1232, 0.0036], ["O", 0.2867, 0.8035, 0.3037], ["Ta", 0.3263, 0.3005, 0.8989], ["N", 0.7993, 0.2739, 0.4855], ["O", 0.6372, 0.3569, 0.64], ["O", 0.2879, 0.1826, 0.4024], ["O", 0.9945, 0.023, 0.4558], ["O", 0.6762, 0.5201, 0.9283], ["O", 0.4209, 0.308, 0.2096], ["Ta", 0.0989, 0.8645, 0.8547], ["O", 0.2633, 0.2795, 0.054], ["O", 0.5583, 0.5567, 0.4673], ["O", 0.6468, 0.0174, 0.535], ["Ta", 0.9989, 0.1623, 0.1409], ["Ta", 0.1219, 0.1435, 0.4538], ["La", 0.9562, 0.796, 0.1089], ["O", 0.4883, 0.8471, 0.688], ["O", 0.395, 0.8741, 0.0838], ["O", 0.0132, 0.327, 0.1101], ["O", 0.6288, 0.1411, 0.0269], ["O", 0.6999, 0.6223, 0.1932]]}, "run_times": ["r²SCAN and HSE06 on the channel's crystal in our DFT code (8 atoms): 8 s on 16 vCPUs (Intel Xeon).", "melt, quench and vibrations of the glass with PET-MAD, 6 runs (99 atoms): 1,148 to 2,768 s each on 4 vCPUs (AMD EPYC, Intel Xeon).", "r²SCAN relaxation of the glass in our DFT code, 6 runs (99 atoms): 206 to 653 s each on 16 vCPUs (AMD EPYC, Intel Xeon).", "levels of the glass in our DFT code, once with HSE06 and twice with dielectric-dependent PBE0, 6 runs (99 atoms): 255 to 843 s each on 16 vCPUs (AMD EPYC).", "melt and quench of the insulator on the channel with PET-MAD, 10 runs (271 atoms): 678 to 1,965 s each on 16 vCPUs (AMD EPYC, Intel Xeon).", "r²SCAN relaxation of the stack in our DFT code, 10 runs (367 atoms): 216 to 543 s each on 16 vCPUs (AMD EPYC, Intel Xeon)."]}